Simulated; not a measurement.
{"formula": "VNiGa2", "space_group": "P4/mmm", "property": "electric field gradients and quadrupole couplings", "method": {"name": "r²SCAN", "program": "our DFT code", "known_error": "In our tests on 74 crystals, none a known magnet or with a U, 83 quadrupole couplings lay typically 10% from the measured ones, but small ones can be far off, and in four salts with nearly degenerate d orbitals Fe's Mössbauer splittings were mostly 1.6 to 3 times too large."}, "notes": ["The gradients are for atoms at rest. Vzz is the tensor's principal value of largest size. A coupling is the size of eQVzz/h, for the isotope's tabulated quadrupole moment Q (Stone, IAEA, INDC(NDS)-0833, 2021).", "The gradient at Ni is less sure than the known error says. In our repeats of gradients over 0.3 × 10²¹ V/m² that passed our other checks, our DFT code's and VASP's sizes differed by over a quarter at 17 of 48 sites of Ni and 12 of 44 of Ir, against 4% of all others.", "The gradients are those of the magnetic state, whose order, uneven filling of the orbitals or slight distortion can give a site a gradient or an asymmetry that the structure's symmetry forbids. Where it makes a site's atoms differ, the largest is given. An NQR line leaves out the hyperfine field of that order, which would split it.", "The remaining notes are on the crystal's structure and ground state.", "r²SCAN can give a metal moments that are too large, or that the real one lacks, and can choose the wrong order."], "caution": "Some of these results are doubtful; see the notes after them.", "structure": {"cell": {"a": 3.8, "c": 3.595}, "sites": [["V", "1a", 0, 0, 0], ["Ni", "1c", 0.5, 0.5, 0], ["Ga", "2e", 0, 0.5, 0.5]], "relaxed_in": "r²SCAN", "starting_structure": "a calculated one from the Alexandria database"}, "values": {"sites": {"V": {"Vzz_1e21_V_per_m2": 1.59, "asymmetry": 0.0, "isotope": "51V", "quadrupole_coupling_size_MHz": 2.0, "highest_NQR_line_MHz": 0.428}, "Ni": {"Vzz_1e21_V_per_m2": 4.17, "asymmetry": 0.0, "isotope": "61Ni", "quadrupole_coupling_size_MHz": 16.3, "highest_NQR_line_MHz": 8.17}, "Ga": {"Vzz_1e21_V_per_m2": 5.65, "asymmetry": 0.87, "Vzz_axis": "at right angles to c", "isotope": "69Ga", "quadrupole_coupling_size_MHz": 23.4, "highest_NQR_line_MHz": 13.1}}}, "ground_state": {"method": "r²SCAN", "program": "our DFT code", "energy_above_hull_meV_per_atom": 85, "magnetic_order": "antiferromagnetic"}, "notes_on_the_results": {"notes": ["By Löwdin's projections, Ga's p orbital along the axis of Vzz holds 0.74 electrons, and the two across it 0.87 each on average. These counts move charge from anions to cations, so they compare only between sites with like neighbours, and to about 0.03 electron. In our tests an imbalance of under 0.2 electron followed the gradient poorly.", "At V and Ni, a coarser mesh of k-points may change the gradient by up to a quarter, or by 0.04 × 10²¹ V/m² where it is small.", "Where the asymmetry is near 1, Vzz's sign and axis say little."]}, "run_times": {"this_property": ["Our DFT code, r²SCAN single point with electric field gradients, 2 runs (8 atoms, spin-polarised): 22 s (1,728 k-points) and 34 s (3,600 k-points) on 16 vCPUs (Intel Xeon).", "Our DFT code, r²SCAN single point (8 atoms, 1,944 k-points, spin-polarised): 19 s on 16 vCPUs (Intel Xeon).", "Together these used 20 vCPU-minutes."]}}